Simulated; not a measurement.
{"property": "core-level binding energies and their shifts (XPS)", "surface": "bare Al(111)", "species": "What this step leaves on the surface.", "step": "Dissociative adsorption, on bare Al(111): NH₃ dissociates at a bond to H", "equation": "NH₃ → NH₂* + H*", "notation": "A star marks what is bound to the surface.", "molecules": ["NH₃, ammonia"], "structure_from": "r²SCAN+rVV10 in our DFT code relaxed it, after a search with a learned potential. In that functional the step's energy is -0.47 eV, where a negative one is downhill. That doesn't show that the step occurs, and the product may have lower forms.", "series": ["Core levels after a step on several surfaces: NH₃ dissociates at a bond to H, changing the surface", "Core levels after a step on bare Al(111): HY dissociates at a bond to H, changing the molecule HY"], "slab": "The slab was cut from the bulk crystal, with 4 atomic layers. The lowest 2 are held at the bulk's places. Here its cell has 64 Al, N and 3 H in all, on 1.10 nm², which makes 0.91 of the added species per nm².", "definition": "A binding energy is the energy that takes one electron out of that atom's core shell, with the other electrons relaxed and the nuclei held, as in the main line of an X-ray photoelectron spectrum (XPS). It counts from the Fermi level. For a shift from a gas, the clean face's work function is added. A shift is this line less the other, so that a positive one is a higher binding energy. Its initial-state part is the change in the depth of the shell's Kohn–Sham level without a hole, and its final-state part is the rest, which is negative where the hole is better screened. Satellites, multiplets and vibrations are left out.", "method": "Plane-wave PAW DFT in VASP 6.6.1, in r²SCAN, RPBE and PBEsol, all on that one structure, with a cutoff of 450 eV, real-space projectors, Gaussian smearing of 0.15 eV, a Γ-centred 3×3 mesh, and the Coulomb kernel cut off across the vacuum. The PAW files are Al_GW, N_GW and H. Each energy is the difference of two self-consistent total energies, with and without the hole (ΔSCF). The hole is spherical and has no spin, and the rest of the core is frozen. The runs have no spin. The electron goes to the Fermi level. Our own classical correction, for a charge and its mirror image with the calculated dipole, takes out the repulsion of the hole's periodic images. Charges are Bader's, from critic2, and count the hole's own. They're only a rough guide to a shift, since a hole makes its atom's basin swell, and the border between two atoms of one element moves easily. So a species' gain of Bader electrons overstates what the hole draws from the slab, most of all where its atom is bonded to the surface. A bond here is a distance within about 0.4 Å of the sum of two covalent radii.", "scale": "The calculation gives only differences, so each functional is made to match one measured line of each element, which no shift depends on: N 1s at 405.52 eV in NH3 gas (as given by Jana and Herbert, 2023); Al 2p3/2 at 72.7 eV from the Fermi level in aluminium (as given by Preobrajenski et al., 2021).", "known_errors": "Our lab check was on faces of metals, clean and with atoms or small molecules. r²SCAN missed 19 measured shifts of the substrate's own top atoms by 0.07 eV on average, or 20% of their mean size (RPBE by 0.06 eV and PBEsol by 0.06 eV), and by 0.1 at most, and had the right sign in 15 of the 15 of 0.2 eV or more. It missed 34 binding energies by 0.20 eV on average, or 0.05% (RPBE by 0.26 eV and PBEsol by 0.27 eV), and by 0.7 at most. In a change of those from one species or surface to another it missed by 0.29 eV, or 23% of the changes' mean size. That met our own marks. It had no case like this one, with such a species on this sort of substrate, so these values' errors may be larger. On the molecules by which we chose the PAW files, r²SCAN's shifts differed on average from those of all-electron PySCF, whose whole core relaxes, by 0.04 eV for N (1%; 8 molecules; 0.02 eV in the final-state part alone) and 0.15 eV for Al (6%; 6 molecules; 0.09 eV in the final-state part alone). In tests on Al, Cu or Ru, a line moved by 0.02 eV on average and 0.07 at most with the holes twice as far apart, at the same coverage (6 holes, in PBEsol); by 0.01 eV on average and 0.02 at most with a finer k-mesh (6 holes, in PBEsol); by 0.04 eV on average and 0.14 at most with a cutoff of 600 eV and exact projectors (6 holes, in r²SCAN). At the top of a tall species the holes' distance moved one by 0.11 eV. No thicker slab of a metal was tested. No shift of a surface species from a free molecule was checked against measurements, and such a one also has the error of the face's vacuum level. The lines are for this coverage, and include the field of the species in the other cells. In three PBEsol tests outside metals, a quarter of the coverage moved a line by 0.14 to 0.37 eV, or 14 to 27% of the species' change to the vacuum level. A line also depends on its structure: bonds 0.02 Å shorter moved one molecule's Hf 4f by 0.22 eV.", "substrate": {"about": "Its own lines are of a hole in a supercell of 64 atoms of the bulk crystal, at the slab's calculated lattice. The scales' crystals have lattices of their own, so even a pure metal's line can differ a little from the one that sets its scale.", "binding_energy_eV": {"Al 2p3/2": {"r²SCAN": 72.65, "RPBE": 72.64, "PBEsol": 72.64}}, "clean_face's_work_function_eV": {"r²SCAN": 4.07, "RPBE": 3.97, "PBEsol": 4.1}, "work_function_with_the_species_in_r²SCAN_eV": 3.86}, "lines": [{"line": "N 1s", "atom": "N1", "which_is": "N in NH2, bonded to 2 H, and to 2 Al of the surface", "atoms_like_it_with_itself": 1, "bond_lengths_ang": {"H": [1.02, 1.02], "surface Al": [1.99, 1.99]}, "height_over_the_clean_face's_outermost_heavy_atom_ang": 1.5, "binding_energy_eV": {"r²SCAN": 398.57, "RPBE": 398.53, "PBEsol": 398.63}, "shifts": [{"from": "free NH3's N bonded to 3 H", "eV": {"r²SCAN": -2.88, "RPBE": -3.02, "PBEsol": -2.79}, "initial-state_part_in_r²SCAN_eV": 1.32, "final-state_part_in_r²SCAN_eV": -4.2}], "in_r²SCAN": {"bader_charge_without_and_with_the_hole_e": [-1.78, -1.53], "species'_gain_of_bader_electrons_with_the_hole": 0.34, "correction_for_the_hole's_images_already_included_eV": -0.01}}, {"line": "Al 2p3/2", "atom": "Al2", "which_is": "surface Al bonded to 9 Al, and to N of the species", "atoms_like_it_with_itself": 2, "bond_lengths_ang": {"Al": "2.78 to 3.01", "species N": [1.99]}, "height_over_the_clean_face's_outermost_heavy_atom_ang": 0.1, "binding_energy_eV": {"r²SCAN": 73.05, "RPBE": 73.05, "PBEsol": 73.05}, "shifts": [{"from": "the substrate's own line", "eV": {"r²SCAN": 0.4, "RPBE": 0.41, "PBEsol": 0.41}, "initial-state_part_in_r²SCAN_eV": 0.36, "final-state_part_in_r²SCAN_eV": 0.04}], "in_r²SCAN": {"bader_charge_without_and_with_the_hole_e": [0.62, -0.61], "correction_for_the_hole's_images_already_included_eV": 0.0}}, {"line": "Al 2p3/2", "atom": "Al3", "which_is": "surface Al bonded to H and 9 Al", "atoms_like_it_with_itself": 1, "bond_lengths_ang": {"H": [1.63], "Al": "2.75 to 3.01"}, "height_over_the_clean_face's_outermost_heavy_atom_ang": 0.2, "binding_energy_eV": {"r²SCAN": 72.43, "RPBE": 72.48, "PBEsol": 72.48}, "shifts": [{"from": "the substrate's own line", "eV": {"r²SCAN": -0.22, "RPBE": -0.16, "PBEsol": -0.16}, "initial-state_part_in_r²SCAN_eV": -0.32, "final-state_part_in_r²SCAN_eV": 0.1}], "in_r²SCAN": {"bader_charge_without_and_with_the_hole_e": [0.71, -0.71], "correction_for_the_hole's_images_already_included_eV": 0.0}}], "agreement_of_the_functionals": {"shifts_whose_sign_they_agree_on": 3, "shifts_whose_sign_they_disagree_on": 0, "their_mean_span": "0.10 eV, or 9% of the shifts' mean size"}, "clean_face's_top_atoms'_binding_energies_in_r²SCAN_eV": ["Al bonded to 9 Al, 0.0 Å deep: 72.58", "Al bonded to 12 Al, 2.3 Å deep: 72.63"], "structure": {"about": "In Å, with z along the outward normal. The atoms with lines are numbered, and the rest of the species and the slab's nearest atoms follow.", "cell_ang": [[11.281, 0.0, 0.0], [-5.641, 9.77, 0.0], [0.0, 0.0, 20.0]], "atoms": ["N1 0.00 0.00 0.00", "Al2 -0.64 -1.27 -1.39", "Al3 2.37 -1.37 -1.37", "H -0.71 0.41 0.61", "H 0.73 -0.42 0.59", "H 2.32 -1.34 0.26", "Al 0.78 1.19 -1.39", "Al 3.67 -3.78 -1.58", "Al 5.11 -1.29 -1.58", "Al -3.41 -1.25 -1.54", "Al -2.02 -3.70 -1.52", "Al 0.78 -3.69 -1.58", "Al 0.81 -0.47 -3.68", "Al 3.59 1.18 -1.58", "Al -2.20 1.27 -1.70", "Al 2.22 -2.88 -3.85", "Al 3.61 -0.48 -3.86", "Al -2.00 -0.46 -3.85", "Al -0.61 -2.88 -3.86"]}, "run_times": ["the ground state of a slab in VASP, in PBEsol and then RPBE and then r²SCAN (68 atoms): 490 s on 16 vCPUs (AMD EPYC).", "a core hole of a slab in VASP, in PBEsol and then RPBE and then r²SCAN, 3 runs (68 atoms): 387 to 503 s each on 16 vCPUs (AMD EPYC, Intel Xeon)."]}